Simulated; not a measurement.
{"formula": "Pd6CuZn5", "space_group": "Cmmm", "property": "electric field gradients and quadrupole couplings", "method": {"name": "r²SCAN", "program": "our DFT code", "known_error": "In our tests on 74 crystals, 83 quadrupole couplings of various elements lay typically 10% from the measured ones, and within 25% four times in five, though small ones can be far off."}, "notes": ["The gradients are for atoms at rest. Vzz is the tensor's principal value of largest size. A coupling is the size of eQVzz/h, for the isotope's tabulated quadrupole moment Q (Stone, IAEA, INDC(NDS)-0833, 2021). A site's number counts its element's sites in the structure's order."], "caution": "Some of these results are doubtful; see the notes after them.", "structure": {"cell": {"a": 4.091, "b": 12.274, "c": 6.593}, "sites": [["Pd", "4k", 0, 0, 0.2541], ["Pd", "8n", 0, 0.3328, 0.2485], ["Cu", "2b", 0.5, 0, 0], ["Zn", "2c", 0.5, 0, 0.5], ["Zn", "4i", 0, 0.1621, 0], ["Zn", "4j", 0, 0.1674, 0.5]], "relaxed_in": "r²SCAN", "starting_structure": "a calculated one from the Alexandria database"}, "values": {"sites": {"Pd1": {"Vzz_1e21_V_per_m2": 3.49, "asymmetry": 0.76, "isotope": "105Pd", "quadrupole_coupling_size_MHz": 55.7, "highest_NQR_line_MHz": 15.3}, "Pd2": {"Vzz_1e21_V_per_m2": 4.43, "asymmetry": 0.3, "isotope": "105Pd", "quadrupole_coupling_size_MHz": 70.7, "highest_NQR_line_MHz": 20.9}, "Cu": {"Vzz_1e21_V_per_m2": -1.08, "asymmetry": 0.16, "Vzz_axis": "along c", "isotope": "63Cu", "quadrupole_coupling_size_MHz": 5.72, "highest_NQR_line_MHz": 2.87}, "Zn1": {"Vzz_1e21_V_per_m2": -1.93, "asymmetry": 0.76, "isotope": "67Zn", "quadrupole_coupling_size_MHz": 5.69, "highest_NQR_line_MHz": 1.57}, "Zn2": {"Vzz_1e21_V_per_m2": -1.28, "asymmetry": 0.25, "isotope": "67Zn", "quadrupole_coupling_size_MHz": 3.79, "highest_NQR_line_MHz": 1.12}, "Zn3": {"Vzz_1e21_V_per_m2": -1.59, "asymmetry": 0.43, "isotope": "67Zn", "quadrupole_coupling_size_MHz": 4.7, "highest_NQR_line_MHz": 1.36}}}, "ground_state": {"method": "r²SCAN", "program": "our DFT code", "energy_above_hull_meV_per_atom": 0, "magnetic_order": "none"}, "notes_on_the_results": {"notes": ["At Cu, a coarser mesh of k-points changes the gradient by 8%.", "By Löwdin's projections, Cu's d orbitals hold 9.81 electrons, and dxy + dx²−y² − (dxz + dyz)/2 − dz² is +0.01, with z along the axis of Vzz. These counts move charge from anions to cations, so they compare only between sites with like neighbours, and to about 0.03 electron. A positive imbalance makes Vzz more positive, but uneven p orbitals, which aren't counted, often outweigh it.", "The gradient at Pd1 and Pd2 is what is left of large parts that cancel. In our repeats of gradients over 0.3 × 10²¹ V/m² that passed our other checks, our DFT code's and VASP's sizes differed by over a quarter at 3 of 36 sites of Pd and 12 of 55 of Pt.", "At Pd1, Pd2, Zn1, Zn2 and Zn3, a coarser mesh of k-points may change the gradient by up to a quarter, or by 0.04 × 10²¹ V/m² where it is small."]}, "run_times": {"this_property": ["Our DFT code, r²SCAN single point with electric field gradients (12 atoms, 1,152 k-points): 21 s on 16 vCPUs (AMD EPYC).", "Our DFT code, r²SCAN single point with electric field gradients (12 atoms, 540 k-points): 43 s on 4 vCPUs (AMD EPYC).", "Our DFT code, r²SCAN single point (12 atoms, 540 k-points): 57 s on 4 vCPUs (AMD EPYC).", "Together these used 12 vCPU-minutes."]}}